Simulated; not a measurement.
{"formula": "TaSi2", "space_group": "P6_422", "property": "Raman spectrum", "method": {"name": "harmonic modes at Γ, from force constants by perturbation theory in r²SCAN", "program": "The DFT code, with our own scripts for the modes and their symmetries", "known_error": "In our tests on 8 metals, half of 23 measured Raman lines were met within 2.1%, but three were 13 to 15% off."}, "notes": ["Only a few kinds of bond are examined in naming a mode's motion, so it may also stretch others.", "The lines' areas aren't calculated.", "The k-points can move a metal's low modes far: in our tests a denser mesh raised one by half in one metal, and made a large imaginary one real in another.", "The values leave out spin–orbit coupling."], "caution": "Some of these results are doubtful; see the notes after them.", "values": {"lines_allowed_by_symmetry": 9, "strongest_line_cm-1": null, "strongest_line_percent_of_area": null, "strongest_line_efficiency_1e-9_per_cm_per_sr": null, "total_efficiency_1e-9_per_cm_per_sr": null, "lines": [{"frequency_cm-1": 153, "symmetry": "E1", "kinetic_energy_and_motion": "Ta 93%"}, {"frequency_cm-1": 156, "symmetry": "E2", "kinetic_energy_and_motion": "Ta 92%"}, {"frequency_cm-1": 234, "symmetry": "E1", "kinetic_energy_and_motion": "Si 84%, Ta 16%"}, {"frequency_cm-1": 269, "symmetry": "E1", "kinetic_energy_and_motion": "Si 94%"}, {"frequency_cm-1": 298, "symmetry": "E2", "kinetic_energy_and_motion": "Si 94%"}, {"frequency_cm-1": 344, "symmetry": "E2", "kinetic_energy_and_motion": "Si 99%; stretches Si–Si"}, {"frequency_cm-1": 367, "symmetry": "E1", "kinetic_energy_and_motion": "Si 92%; stretches Ta–Si"}, {"frequency_cm-1": 370, "symmetry": "A1", "kinetic_energy_and_motion": "Si 100%; stretches Si–Si and Ta–Si"}, {"frequency_cm-1": 411, "symmetry": "E2", "kinetic_energy_and_motion": "Si 99%; stretches Ta–Si"}], "optical_modes_by_where_symmetry_allows_them": {"Raman": "A1 + 4E2", "infrared": "2A2", "Raman and infrared": "4E1", "neither Raman nor infrared": "3B1 + 2B2"}}, "structure": {"cell": {"a": 4.779, "c": 6.555}, "sites": [["Ta", "3c", 0.5, 0, 0], ["Si", "6i", 0.1583, 0.3166, 0]], "relaxed_in": "r²SCAN", "starting_structure": "a measured one from the Crystallography Open Database"}, "ground_state": {"method": "r²SCAN", "program": "dft", "energy_above_hull_meV_per_atom": 0, "magnetic_order": "none"}, "notes_on_the_results": {"notes": ["In r²SCAN the crystal has no gap, so any laser would be in resonance.", "A separate calculation of its harmonic spectrum, by frozen waves, found no imaginary mode at its own wavevectors."]}, "run_times": {"this_property": ["r²SCAN DFPT Γ-point phonons with their ground state (9 atoms, 968 k-points): 3.3 min on 16 vCPUs (AMD EPYC)."]}}